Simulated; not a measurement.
{"formula": "Li2AgSn", "space_group": "F-43m", "property": "phonon-limited electrical resistivity", "method": {"name": "Harmonic phonons and their coupling to the electrons by linear response in r²SCAN, without spin–orbit coupling, and then the Boltzmann equation, whose result our own script scales to the converged plasma energy", "program": "dft", "known_error": "In our tests it gave 0.35 to 1.6 times the measured resistivities of 37 compounds, and typically 0.85 times."}, "notes": ["The mesh of phonons stands for a supercell 14 Å wide. The electrons' smearing of 0.4 eV, with which the phonons were calculated, can hide a weak charge-density wave. For the sums over the Fermi surface, the phonons and their coupling were interpolated onto a much denser mesh.", "The wire is a square one along an edge of the cubic cell, whose walls scatter every electron diffusely. Wires in other directions may differ: in our two tests on cubic metals, they gave up to 7% more in NiAl, and about twice as much in ReO₃.", "In our tests on 20 superconductors, λ in r²SCAN was typically 1.5 times the value inferred from experiment."], "caution": "Some of these results are doubtful; see the notes after them.", "structure": {"cell": {"a": 6.543}, "sites": [["Li", "4a", 0, 0, 0], ["Li", "4c", 0.25, 0.25, 0.25], ["Ag", "4b", 0.5, 0.5, 0.5], ["Sn", "4d", 0.75, 0.75, 0.75]], "relaxed_in": "r²SCAN", "starting_structure": "a measured one from the Crystallography Open Database"}, "values": {"resistivity_300K_microohm_cm": 9.1, "resistivity_rise_300K_percent_per_K": 0.37, "resistivity_77K_microohm_cm": 1.5, "resistivity_of_8nm_wire_along_best_of_three_axes_300K_microohm_cm": 24, "current_weighted_mean_free_path_300K_nm": 14, "drude_lifetime_300K_fs": 12, "electronic_thermal_conductivity_by_wiedemann_franz_300K_W_per_m_K": 81, "plasma_energy_eV": 6.6, "root_mean_square_fermi_speed_1e6_m_per_s": 1.06, "states_of_both_spins_at_fermi_level_per_eV_per_atom": 0.26, "electron_phonon_coupling_lambda": 0.36, "transport_electron_phonon_coupling": 0.35, "phonon_energy_below_which_half_of_the_transport_coupling_lies_meV": 14, "phonon_energy_below_which_half_of_the_resistivity_at_77K_lies_meV": 9.2}, "ground_state": {"method": "r²SCAN", "program": "dft", "energy_above_hull_meV_per_atom": 0, "magnetic_order": "none"}, "notes_on_the_results": {"notes": ["In μΩ cm, the resistivity is 1207 times the transport coupling, λ_tr, over the square of the plasma energy in eV, times 0.95 for how fully 300 K excites the phonons, and times 0.99 for the rest: the current favours the states that scatter least, and the bands change within kT of the Fermi level. The rise with temperature and the value at 77 K are by Ziman's formula, which at 77 K lay 10 to 80% above the full Boltzmann equation in our tests.", "The mean free path isn't scaled to the converged plasma energy, and its convergence with the mesh for the Fermi surface wasn't checked. With an eighth of the points on the mesh for the Fermi surface, the resistivity comes out within 1%, and the wire's differs by under 1%. The full mesh's density of states is within 3% of the converged one. The phonons' own mesh wasn't refined. The phonons were calculated directly at none of the wavevectors that would double the primitive cell, so an instability there could be missed."]}, "run_times": {"this_property": ["r²SCAN single point (4 atoms, 5×5×5 k-mesh): 6 s on 4 vCPUs (Intel Xeon).", "r²SCAN relaxation, 2 runs (4 atoms, 4 steps): 11 s (8×8×8 k-mesh) and 25 s (15×15×15 k-mesh) on 4 vCPUs (Intel Xeon).", "r²SCAN DFPT electron–phonon coupling with its ground state, Boltzmann resistivity and Eliashberg equations (4 atoms, 9×9×9 k-mesh, 3×3×3 q-mesh, 26×26×26 fine k- and q-mesh): 6.2 min on 16 vCPUs (Intel Xeon).", "Together these used 1.7 vCPU-hours."]}}